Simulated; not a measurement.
{"formula": "Y4FeGa12", "space_group": "Im-3m", "property": "optical response and colour of a metal", "method": {"name": "r²SCAN", "program": "dft", "known_error": "In our tests on 21 metals, its reflectance near 633 nm missed the measured one by 4 percentage points in the median, but by 19 to 28 in copper, TiN and AuAl₂, and in an earlier test by 38 in VN."}, "notes": ["The spectrum is that of independent particles, without local fields or spin–orbit coupling. The free electrons' damping isn't calculated, but taken as 0.1 eV. The transitions between bands are smeared by 0.1 eV, and their lifetimes, which would smooth peaks and dips, are left out.", "A reflectance is a flat surface's at normal incidence, and the colour is that of its mirror reflection in daylight. They and ε are means over polarisations. The film is free-standing and has that mean ε, and the sunlight is AM1.5G. The sphere is far smaller than the wavelength, and a value for a range is a mean over photon energy.", "These are the figures of the magnetic order that is given, and can change much with that order. The plasma energy and colour can be far off if the moments are false.", "The lowest plasmon is taken as the first energy at which ε₁ rises through zero with an ε₂ under 2, or under 5 if that zero is sharp. The strongest peak of energy loss can lie far higher. Over 8 eV ε₁ often grazes zero, so the plasmon can be many eV wide, and another zero could have counted. Its energy hasn't been tested against measurement.", "The remaining notes are on the crystal's structure and ground state.", "r²SCAN puts the magnetic metals Cr, Fe and Co too low in energy beside many of their compounds, so one that has been made can seem unstable, most of all where that element is among its competing phases.", "r²SCAN can give a metal moments that are too large, or that the real one lacks, and can choose the wrong order."], "values": {"unscreened_plasma_energy_of_free_electrons_eV": 4.07, "lowest_plasmon_eV": 14.41, "interband_onset_eV": null, "reflectance_percent": {"450 nm": 64, "550 nm": 62, "633 nm": 62, "650 nm": 62}, "permittivity_at_633_nm": {"ε1": -5.2, "ε2": 28}, "interband_ε2": {"0.5 eV": 99, "0.75 eV": 56, "1 eV": 52, "1.25 eV": 42, "1.5 eV": 36, "2 eV": 27, "3 eV": 17, "5 eV": 7.5}, "plasmonic_quality_−ε1/ε2_at_633_nm": 0.19, "colour_CIELAB": {"L*": 83, "a*": 1, "b*": -1, "C*": 1}, "sunlight_absorbed_by_an_opaque_piece_percent": 33, "daylight_through_a_10_nm_film_percent": 16, "absorption_of_a_small_sphere_in_water_um2_per_um3": {"400 to 700 nm": 12, "700 to 1350 nm": 3.7}, "mean_interband_ε2_from_800_to_2500_nm": 52}, "structure": {"cell": {"a": 8.553}, "sites": [["Y", "8c", 0.25, 0.25, 0.25], ["Fe", "2a", 0, 0, 0], ["Ga", "12d", 0.25, 0, 0.5], ["Ga", "12e", 0.2898, 0, 0]], "relaxed_in": "r²SCAN", "starting_structure": "a measured one from the Crystallography Open Database"}, "ground_state": {"method": "r²SCAN", "program": "dft", "energy_above_hull_meV_per_atom": 21, "magnetic_order": "ferromagnetic"}, "notes_on_the_results": {"notes": ["With the transitions between bands, the lowest plasmon lies at 14.41 eV, where the mean ε₁ rises through zero and ε₂, with the free electrons' part, is 0.17.", "The mean ε₂ of the transitions between bands is already over 1 at 0.3 eV, the lowest energy that is looked at, so no onset is given. A clear window, in which it stays under 1 just above the plasmon, is looked for only where the plasmon lies under 5 eV.", "The absorption of a small sphere of it in water has no strong, clear peak between 0.5 and 5 eV, but rises to 70 μm² per μm³ by 5 eV. The sphere's plasmon needs ε₁ near −3.5 and a small ε₂."]}, "run_times": {"this_property": ["r²SCAN single point with independent-particle optics (17 atoms, 256 k-points, 116 empty bands, spin-polarised): 13 min on 16 vCPUs (AMD EPYC)."]}}